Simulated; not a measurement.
{"formula": "TaSi2", "space_group": "P6_422", "property": "shifts of the vibrations at Γ with pressure", "method": {"name": "harmonic modes at Γ, from force constants by perturbation theory in r²SCAN, in cells with 2% less and more volume, with the shape and atoms relaxed", "program": "The DFT code, with our own scripts for the modes and their slopes", "known_error": "In our only test on a metal, Sb, the slope was nearly twice the measured one, while in 14 insulators without moments, half of 62 measured slopes, all under 10 cm⁻¹ per GPa, were met within 0.4."}, "notes": ["A Grüneisen parameter is −d ln ν/d ln V, and a slope is that times the frequency over the bulk modulus, both at zero pressure and 0 K.", "In our tests, two codes' Grüneisen parameters differed by up to 0.15 for lines above 170 cm⁻¹, and mostly by up to 0.4 for those from 90 to 150, and none under 90 was compared. For a line near 90 cm⁻¹ that pressure softens fast, they were −5.9 and −4.4.", "The k-points can move a metal's low modes far: in our tests a denser mesh raised one by half in one metal, and made a large imaginary one real in another.", "The values leave out spin–orbit coupling."], "caution": "Some of these results are doubtful; see the notes after them.", "values": {"highest_mode_slope_cm-1_per_GPa": 3.0, "highest_mode_gruneisen_parameter": 1.4, "least_gruneisen_parameter_of_modes_from_50_cm-1": 1.0, "modes": [{"frequency_cm-1": 114, "symmetry": "B2", "allowed_in": "neither Raman nor infrared", "gruneisen_parameter": 1.0, "slope_cm-1_per_GPa": 0.6, "kinetic_energy_and_motion": "Ta 86%"}, {"frequency_cm-1": 153, "symmetry": "E1", "allowed_in": "Raman and infrared", "gruneisen_parameter": 1.4, "slope_cm-1_per_GPa": 1.1, "kinetic_energy_and_motion": "Ta 93%"}, {"frequency_cm-1": 156, "symmetry": "E2", "allowed_in": "Raman", "gruneisen_parameter": 1.6, "slope_cm-1_per_GPa": 1.3, "kinetic_energy_and_motion": "Ta 92%"}, {"frequency_cm-1": 173, "symmetry": "B1", "allowed_in": "neither Raman nor infrared", "gruneisen_parameter": 1.5, "slope_cm-1_per_GPa": 1.3, "kinetic_energy_and_motion": "Ta 94%"}, {"frequency_cm-1": 233, "symmetry": "A2", "allowed_in": "infrared", "gruneisen_parameter": 1.68, "slope_cm-1_per_GPa": 2.0, "kinetic_energy_and_motion": "Si 88%"}, {"frequency_cm-1": 234, "symmetry": "E1", "allowed_in": "Raman and infrared", "gruneisen_parameter": 1.7, "slope_cm-1_per_GPa": 2.0, "kinetic_energy_and_motion": "Si 84%, Ta 16%"}, {"frequency_cm-1": 254, "symmetry": "B2", "allowed_in": "neither Raman nor infrared", "gruneisen_parameter": 1.62, "slope_cm-1_per_GPa": 2.1, "kinetic_energy_and_motion": "Si 86%; stretches Ta–Si"}, {"frequency_cm-1": 269, "symmetry": "E1", "allowed_in": "Raman and infrared", "gruneisen_parameter": 1.57, "slope_cm-1_per_GPa": 2.2, "kinetic_energy_and_motion": "Si 94%"}, {"frequency_cm-1": 298, "symmetry": "E2", "allowed_in": "Raman", "gruneisen_parameter": 2.08, "slope_cm-1_per_GPa": 3.2, "kinetic_energy_and_motion": "Si 94%"}, {"frequency_cm-1": 305, "symmetry": "B1", "allowed_in": "neither Raman nor infrared", "gruneisen_parameter": 1.84, "slope_cm-1_per_GPa": 2.9, "kinetic_energy_and_motion": "Si 97%; stretches Ta–Si"}, {"frequency_cm-1": 344, "symmetry": "E2", "allowed_in": "Raman", "gruneisen_parameter": 1.67, "slope_cm-1_per_GPa": 3.0, "kinetic_energy_and_motion": "Si 99%; stretches Si–Si"}, {"frequency_cm-1": 367, "symmetry": "E1", "allowed_in": "Raman and infrared", "gruneisen_parameter": 1.55, "slope_cm-1_per_GPa": 2.9, "kinetic_energy_and_motion": "Si 92%; stretches Ta–Si"}, {"frequency_cm-1": 370, "symmetry": "A1", "allowed_in": "Raman", "gruneisen_parameter": 1.62, "slope_cm-1_per_GPa": 3.1, "kinetic_energy_and_motion": "Si 100%; stretches Si–Si and Ta–Si"}, {"frequency_cm-1": 375, "symmetry": "A2", "allowed_in": "infrared", "gruneisen_parameter": 1.69, "slope_cm-1_per_GPa": 3.2, "kinetic_energy_and_motion": "Si 88%; stretches Ta–Si"}, {"frequency_cm-1": 378, "symmetry": "B1", "allowed_in": "neither Raman nor infrared", "gruneisen_parameter": 1.6, "slope_cm-1_per_GPa": 3.1, "kinetic_energy_and_motion": "Si 97%"}, {"frequency_cm-1": 411, "symmetry": "E2", "allowed_in": "Raman", "gruneisen_parameter": 1.4, "slope_cm-1_per_GPa": 3.0, "kinetic_energy_and_motion": "Si 99%; stretches Ta–Si"}], "bulk_modulus_GPa": 195, "percent_change_of_axes_for_1_percent_of_volume": {"a": 0.37, "c": 0.26}}, "measured": ["Measured: bulk modulus 192.5 GPa (295 K, resonant ultrasound spectroscopy)."], "structure": {"cell": {"a": 4.779, "c": 6.555}, "sites": [["Ta", "3c", 0.5, 0, 0], ["Si", "6i", 0.1583, 0.3166, 0]], "relaxed_in": "r²SCAN", "starting_structure": "a measured one from the Crystallography Open Database"}, "ground_state": {"method": "r²SCAN", "program": "dft", "energy_above_hull_meV_per_atom": 0, "magnetic_order": "none"}, "notes_on_the_results": {"notes": ["If it's really a metal, free electrons largely hide the infrared lines.", "A separate calculation of its harmonic spectrum, by frozen waves, found no imaginary mode at its own wavevectors."]}, "run_times": {"this_property": ["r²SCAN relaxation in a fixed cell, 3 runs (9 atoms, 968 k-points): from 8 s (1 step) to 9 s (2 steps) on 16 vCPUs (AMD EPYC), summing to 25 s.", "r²SCAN relaxation in a fixed cell, 2 runs (9 atoms, 968 k-points, 3 steps): 15 to 17 s each on 4 vCPUs.", "r²SCAN DFPT Γ-point phonons with their ground state, 3 runs (9 atoms, 968 k-points): 3.4 to 4.2 min each on 16 vCPUs (AMD EPYC), summing to 11 min.", "Together these used 3.1 vCPU-hours."]}}